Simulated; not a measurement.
{"reaction": "PMe2Br → PMe2 + Br", "what": "Loss of Br from bromodimethylphosphine as a radical, in the gas", "ligands": {"Me": "methyl"}, "about": "Each species is calculated as one uncharged molecule in vacuum, in its lowest form found, whatever its form in a real solid, liquid or vapour. Molecules are chosen to fill series, and some have never been made.", "series": ["Loss of Br from MMe2Br as a radical, in the gas", "Loss of X from PMe2X as a radical, in the gas", "Loss of Br from PBrZ2 as a radical, in the gas"], "method": {"program": "The DFT code, in Gaussian basis sets, with all electrons and scalar relativity (X2C).", "structures": "Shapes, conformers and spins were searched with the learned potential OrbMol-v2. The lowest few of each spin were then relaxed in PBE0-D3(BJ), which also gave the harmonic vibrations. That used x2c-TZVPPall on C and H, and the energies' basis on other atoms.", "energies": "Single points on those structures, each with a search for lower electronic states, in x2c-TZVPPall (quadruple zeta from K on) with added diffuse functions, and with no counterpoise correction. Open shells are unrestricted, and so is a singlet where that lowers it. Each species has the spin that is lowest in ωB97M-V, which is the main method. ωB97M(2) is a double hybrid.", "CCSD(T)": "On restricted Hartree–Fock orbitals, in x2c-TZVPPall, plus MP2's change on going to x2c-QZVPPall with added diffuse functions. Hf to Hg instead have cc-pwCVTZ-PP and cc-pwCVQZ-PP, with core potentials. The valence is correlated, with any shells just under it, and the rest is frozen. It isn't extrapolated to a complete basis.", "thermal_terms": "An ideal gas at 1 bar, of rigid rotors with PBE0-D3(BJ)'s unscaled harmonic vibrations. The entropy of modes under about 100 cm⁻¹ is damped by Grimme's formula. Only one conformer counts, so entropies and free energies of floppy molecules are rough. All the methods share these terms, and the spin–orbit shift.", "charges_and_bond_orders": "Intrinsic charges and spin populations come from the DFT code's own form of intrinsic atomic orbitals, and bond orders are Wiberg–Mayer indices in similar orbitals.", "spin_orbit_coupling": "Only degenerate radicals' first-order lowering is counted, from their PBE0 orbitals, or for a free atom from the DFT code's built-in PBE atom."}, "check_against_measurements": "On 36 measured main-group bond enthalpies (nearly all to H, halogens or alkyls, and none of them to Ga or In), ωB97M-V is off by a mean of 10 kJ/mol (3.1%), and passes the marks that were set beforehand. Its changes between like molecules are 18% off, and 40 of the 40 clear ones have the right sign. The other methods' mean errors are PBE0-D3(BJ) 4.7% on 39, r²SCAN-D4 5.4% on 39, ωB97M(2) 3.3%, CCSD(T) 3.3% on 38. Cases that the two ωB97M functionals were probably fitted to don't count for those.", "check_of_the_search": "Of 139 random reactions that were searched again, with 2.5 times the effort and other random starts, 0 of 263 species and 2 of 32 saddles came out over 4 kJ/mol lower. The largest fall in a barrier was 41 kJ/mol (13%). The reaction enthalpies moved by a mean of 0.1 kJ/mol (0.04%). That leaves out 1 whose repeat hadn't ended.", "products_less_reactants": {"enthalpy_at_298_K_kJ_per_mol": {"ωB97M-V": 290.5, "PBE0-D3(BJ)": 291.4, "r²SCAN-D4": 288.2, "ωB97M(2)": 297.0, "CCSD(T)": 290.1}, "agreement": "The 5 values agree on its sign. They span 9 kJ/mol, or 3% of ωB97M-V's.", "its_parts_kJ_per_mol": {"ωB97M-V electronic energy": 310.3, "spin–orbit shift": -15.4, "PBE0-D3(BJ) zero-point energy": -7.4, "heating to 298 K": 3.1}, "PBE0-D3(BJ)_entropy_at_298_K_J_per_mol_K": 133, "ωB97M-V_Gibbs_energy_at_1_bar_kJ_per_mol": {"298 K": 251, "500 K": 224, "700 K": 197}, "D3(BJ)_dispersion's_part_of_PBE0's_value_kJ_per_mol": 8.2}, "the_broken_bond_in_PBE0-D3(BJ)": {"ligand": "Br", "distances_Å": {"P–Br": 2.245}, "bond_order": 0.9, "relaxed_force_constant_N_per_m": 200, "ligand's_intrinsic_charge_e": -0.25, "ligand's_Bader_charge_e": -0.44, "electronic_energy_to_part_the_unrelaxed_fragments_kJ_per_mol": 313, "their_relaxation_afterwards_kJ_per_mol": {"the rest": -2, "the ligand": 0}}, "ceilings_on_the_rate": {"method": "A rough ceiling, as no path was searched: the equilibrium constant, times the rate at which the two products would rejoin if every collision of hard spheres 5 Å across did so, and at most kT/h. A barrier to rejoining, a change of spin or the need to line up makes the real rate lower, perhaps by powers of ten. It's the forward rate alone, in the high-pressure limit, so a small molecule at a reactor's pressure can be far slower, and a surface far faster. The rates aren't checked against measurements, and an error of 10 kJ/mol changes one 8-fold at 300 °C. The methods share their entropies, whose error can be tenfold too, and isn't in the spread.", "200 °C": {"log10_of_the_rate_per_s": {"ωB97M-V": -15.3, "PBE0-D3(BJ)": -15.4, "r²SCAN-D4": -15.0, "ωB97M(2)": -16.0, "CCSD(T)": -15.3}, "spread_across_methods_in_powers_of_ten": 1.0, "in_ωB97M-V": {"set_by": "the products' parting", "ΔH_kJ_per_mol": 290, "log10_of_the_prefactor_of_exp(−ΔH/RT)_per_s": 16.8}}, "300 °C": {"log10_of_the_rate_per_s": {"ωB97M-V": -9.7, "PBE0-D3(BJ)": -9.8, "r²SCAN-D4": -9.5, "ωB97M(2)": -10.3, "CCSD(T)": -9.7}, "spread_across_methods_in_powers_of_ten": 0.8, "in_ωB97M-V": {"set_by": "the products' parting", "ΔH_kJ_per_mol": 290, "log10_of_the_prefactor_of_exp(−ΔH/RT)_per_s": 16.7}}, "400 °C": {"log10_of_the_rate_per_s": {"ωB97M-V": -5.9, "PBE0-D3(BJ)": -5.9, "r²SCAN-D4": -5.7, "ωB97M(2)": -6.4, "CCSD(T)": -5.8}, "spread_across_methods_in_powers_of_ten": 0.7, "in_ωB97M-V": {"set_by": "the products' parting", "ΔH_kJ_per_mol": 290, "log10_of_the_prefactor_of_exp(−ΔH/RT)_per_s": 16.7}}}, "species": [{"species": "PMe2Br", "name": "bromodimethylphosphine", "formula": "C2H6BrP", "spin": "singlet", "starts_relaxed": {"by the learned potential": 16, "by DFT, until clearly higher": 1}, "in_PBE0-D3(BJ)": {"bonds_to_the_centre": [{"ligand": "Me", "count": 2, "distances_Å": {"P–C": 1.833}, "bond_order": 0.99, "relaxed_force_constant_N_per_m": 290, "ligand's_intrinsic_charge_e": -0.16}, {"ligand": "Br", "count": 1, "distances_Å": {"P–Br": 2.245}, "bond_order": 0.9, "relaxed_force_constant_N_per_m": 200, "ligand's_intrinsic_charge_e": -0.25}], "angles_degrees": {"Br–P–C": [99], "C–P–C": [99]}, "centre's_charge_e": {"intrinsic": 0.57, "Bader": 1.4}, "dipole_moment_D": 2.46, "highest_filled_level_eV": -6.9, "orbital_gap_eV": 6.03, "zero_point_energy_kJ_per_mol": 200.5, "entropy_at_298_K_J_per_mol_K": 335, "strongest_harmonic_infrared_bands_[cm⁻¹,km/mol]": [[392, 29], [684, 15], [892, 25], [969, 22], [1465, 15]], "atoms_Å": "P 0.000 0.000 0.000; C -1.655 0.322 0.719; H -1.667 0.202 1.803; H -2.385 -0.350 0.269; H -1.931 1.349 0.463; C 1.011 1.034 1.125; H 0.778 0.856 2.176; H 0.809 2.081 0.881; H 2.068 0.840 0.948; Br 0.400 -2.012 0.913"}}, {"species": "PMe2", "name": "dimethylphosphorus", "formula": "C2H6P", "spin": "doublet", "⟨S²⟩_in_ωB97M-V": 0.753, "starts_relaxed": {"by the learned potential": 16, "by DFT, until clearly higher": 1}, "in_PBE0-D3(BJ)": {"bonds_to_the_centre": [{"ligand": "Me", "count": 2, "distances_Å": {"P–C": 1.839}, "bond_order": 1.02, "relaxed_force_constant_N_per_m": 285, "ligand's_intrinsic_charge_e": -0.17}], "angles_degrees": {"C–P–C": [98]}, "centre's_charge_e": {"intrinsic": 0.34, "Bader": 1.01}, "centre's_intrinsic_spin_population": 0.97, "dipole_moment_D": 1.52, "highest_filled_level_eV": -5.94, "orbital_gap_eV": 3.81, "zero_point_energy_kJ_per_mol": 193.1, "entropy_at_298_K_J_per_mol_K": 293, "strongest_harmonic_infrared_bands_[cm⁻¹,km/mol]": [[718, 21], [967, 27], [1459, 22], [3030, 22], [3103, 15]], "atoms_Å": "P 0.000 0.000 0.000; C 0.549 -0.385 -1.713; H -0.306 -0.633 -2.349; H 1.062 0.476 -2.142; H 1.233 -1.237 -1.720; C -0.792 -1.613 0.393; H -1.197 -1.593 1.405; H -0.068 -2.429 0.323; H -1.608 -1.826 -0.304"}}, {"species": "Br", "name": "bromine atom", "formula": "Br", "smiles": "[Br]", "spin": "doublet", "⟨S²⟩_in_ωB97M-V": 0.752}], "run_times": ["search over shapes, conformers and spins, with the learned potential OrbMol-v2, 2 runs (9 to 10 atoms): 14 to 22 s each on 4 vCPUs (AMD EPYC).", "PBE0-D3(BJ) relaxations and vibrations, in the DFT code, 3 runs (1 to 10 atoms): 7 to 125 s each on 4 vCPUs (AMD EPYC, Intel Xeon).", "single points in four functionals, with PBE0's charges and bond orders, in the DFT code, 3 runs (1 to 10 atoms): 12 to 107 s each on 4 vCPUs (AMD EPYC, Intel Xeon).", "CCSD(T) in a triple-zeta basis, and MP2 in a quadruple-zeta one, in the DFT code, 2 runs (9 to 10 atoms): 36 to 51 s each on 8 vCPUs (AMD EPYC).", "CCSD(T) in a triple-zeta basis, and MP2 in a quadruple-zeta one, in the DFT code (1 atoms): 4 s on 4 vCPUs (AMD EPYC).", "PBE0-D3(BJ) single points of the two unrelaxed fragments, in the DFT code (9 atoms): 6 s on 4 vCPUs (AMD EPYC)."]}